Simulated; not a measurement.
{"compound": "Cu4(C3H5O2)4", "formula": "C12H20Cu4O8", "g_per_mol": 546.5, "ligands_with_charges_guessed_from_their_bond_lengths": {"C3H5O2": "CCC(=O)[O-], bound by 2 O to 2 metal atoms"}, "crystal": "The start is a measured structure (at 173 K, Hietsoi et al., 2011, doi:10.1039/c1dt10848d; COD 7016553). Some of its sites were disordered, and only one of each was kept. As it's used here, it's in P-1 and is made of molecules, with 2 C12H20Cu4O8 in a primitive cell.", "method": "Plane-wave PAW DFT in VASP 6.6.1, at 520 eV, without spin–orbit coupling. rev-vdW-DF2 relaxed the crystal, with its cell and in its starting symmetry unless a mode at Γ proved clearly unstable, and the free molecule. r²SCAN-D4, r²SCAN+rVV10 and, in all but the dearest crystals, PBE0-D4 are single points on those structures. The compound is taken to stay this crystal and to evaporate whole: melting, other crystal forms, the loss of a ligand and decomposition weren't calculated, so a value doesn't show that it can be sublimed. Each molecule is in a cube that keeps it over 9 Å from its images, with a dipole correction. The crystal's k-mesh is 2×2×2 for its energies, in a primitive cell of 7.5×8.9×13.2 Å. PBE0's exact exchange is cut off at 7 Å in both phases. No other size of molecule was tried in the vapour. Its vibrations weren't calculated, so it has no vapour pressure, and the crystal's stability is untested.", "known_errors": ["In a check against measurements, rev-vdW-DF2 met our marks for enthalpies and temperatures, but missed our mark for changes between like compounds. They're mostly halides, carbonyls, cyclopentadienyls and β-diketonates, with no amide or alkoxide. Some vibrations, single points and gases' shapes were redone after its first scores.", "On 69 measured crystals the enthalpy's mean error was 13% in rev-vdW-DF2, 13% in r²SCAN-D4, 19% in r²SCAN+rVV10 and 11% in PBE0-D4, with biases of +8%, +3%, +17% and +3%. Part of that is the measurements', as two of one compound differ by 13% on average, in the 39 that have several. In rev-vdW-DF2 the change between 92 like pairs was off by 14 kJ/mol (81% of its mean size), with the right sign in 40 of the 53 changes of 10 kJ/mol or more.", "On 29, the kelvins at which a measured pressure is reached were off by 8%, 12%, 8% and 12%, in that order of methods, and the pressures by a mean 1.0, 1.6, 1.0 and 1.7 powers of ten. For the 16 metal-organics, hypothetical packings included, log10 of the calculated pressure over the measured one averaged +1.2, +1.9, +0.1 and +2.4, and 9 M(acac)3's entropies of sublimation were 12 to 20% too high, which r²SCAN+rVV10's high enthalpies offset.", "Hypothetical packings were off by 24% in 25 enthalpies and 15% in 6 temperatures, in rev-vdW-DF2. The worst temperature, ZrBr4's, was off by -44%.", "A second DFT program, our DFT code, repeated 44 early crystals' static energies on the same structures. It differed by a mean 1.5% in r²SCAN+rVV10, but was always lower in rev-vdW-DF2: by 4 to 7% for compounds with carbon, and by up to 18% for halides.", "In small crystals, 680 eV (six tested) or finer grids (five) moved the static energies by 0.6% at most. Another 3 Å on the least vacuum and the mesh's least repeat (eleven) moved them by up to 0.3%, or 2% in SbI3. A larger cell for the vibrations moved six crystals' entropies by up to 1.6%, and their lowest optical modes by up to 7%, but in 39 whose first cell had forces of over 0.04 eV/Å it moved the entropy by up to 6%, and in 17 of those a low mode by 10 to 58%. ", "For a random 30 early molecules of over 35 atoms, a longer search of the gas's shapes, from another seed, gained at most 0.6 kJ/mol (0.3% of the static energy). "], "spin": {"net_unpaired_electrons": "0", "about": "No other spin of the crystal's own molecule was calculated. The monomer's spin was chosen separately."}, "sublimation": [{"change": "Cu4(C3H5O2)4, crystal → Cu4(C3H5O2)4, gas", "static_energy_kJ_per_mol": {"rev-vdW-DF2": 172.7, "r²SCAN-D4": 194.6, "r²SCAN+rVV10": 212.6, "PBE0-D4": 185.2, "range": "39.9 kJ/mol, 21% of their mean size"}, "enthalpy_at_298_K_kJ_per_mol_guessed_as_2RT_less": {"rev-vdW-DF2": 167.7, "r²SCAN-D4": 189.7, "r²SCAN+rVV10": 207.6, "PBE0-D4": 180.3, "range": "39.9 kJ/mol, 21% of their mean size"}}, {"change": "1/4 Cu4(C3H5O2)4, crystal → CuC3H5O2 (the monomer), gas", "static_energy_kJ_per_mol": {"rev-vdW-DF2": 270.2, "r²SCAN-D4": 298.0, "r²SCAN+rVV10": 305.1, "PBE0-D4": 263.9, "range": "41.2 kJ/mol, 14% of their mean size"}, "enthalpy_at_298_K_kJ_per_mol_guessed_as_2RT_less": {"rev-vdW-DF2": 265.2, "r²SCAN-D4": 293.1, "r²SCAN+rVV10": 300.2, "PBE0-D4": 258.9, "range": "41.3 kJ/mol, 15% of their mean size"}}], "parts_of_the_first_static_energy_kJ_per_mol": {"parting_the_rigid_molecules_in_rev-vdW-DF2": 188.5, "their_relaxing_in_the_gas_in_rev-vdW-DF2": -15.9, "the_D4_term_of_r²SCAN-D4": 104.7, "the_D4_term_of_PBE0-D4": 194.7}, "in_rev-vdW-DF2": {"mean_bonds_Å": {"measured": {"Cu–O": 1.873, "Cu to Cu (bridged, and perhaps no bond)": 2.743, "Cu–Cu": 2.902}, "relaxed_crystal": {"Cu–O": 1.88, "Cu to Cu (bridged, and perhaps no bond)": 2.644, "Cu–Cu": 2.698}, "gas": {"Cu–O": 1.857, "Cu to Cu (bridged, and perhaps no bond)": 2.632, "Cu–Cu": 2.684}}, "crystal": {"density_g_per_cm3": 2.184, "short_contacts_between_molecules_Å": {"O···H": 2.29, "H···H": 2.14, "C···H": 2.74, "Cu···Cu": 3.36}, "space_group": "P-1", "hall_symbol": "-P 1", "cell_Å_and_degrees": [7.498, 8.881, 13.154, 99.049, 105.835, 90.663], "fractional_sites": "Cu 0.5389 0.7594 0.0147; Cu 0.9080 0.7508 0.9127; Cu 0.2135 0.6154 0.9914; Cu 0.2330 0.8979 0.9426; O 0.5391 0.6370 0.8844; O 0.8915 0.7871 0.0537; O 0.5447 0.8731 0.1480; O 0.9079 0.7081 0.7695; O 0.2672 0.5081 0.8688; O 0.1588 0.6770 0.1231; O 0.2876 0.0001 0.0859; O 0.1862 0.8322 0.7932; C 0.4078 0.5358 0.8357; C 0.0183 0.7515 0.1326; C 0.4248 0.9692 0.1613; C 0.0414 0.7511 0.7358; C 0.4904 0.5161 0.6565; C 0.1252 0.7341 0.3314; C 0.5883 0.0017 0.3625; C 0.8552 0.7788 0.5497; C 0.4214 0.4357 0.7342; C 0.9992 0.8076 0.2432; C 0.4457 0.0580 0.2718; C 0.0205 0.7050 0.6171; H 0.3936 0.6007 0.6246; H 0.5013 0.4318 0.5877; H 0.6281 0.5738 0.6952; H 0.0972 0.6093 0.3155; H 0.1039 0.7802 0.4098; H 0.2724 0.7559 0.3367; H 0.5503 0.8850 0.3706; H 0.7260 0.0008 0.3480; H 0.5981 0.0765 0.4394; H 0.8398 0.7424 0.4638; H 0.8746 0.9045 0.5667; H 0.7254 0.7460 0.5664; H 0.2846 0.3760 0.6956; H 0.5183 0.3481 0.7618; H 0.8514 0.7925 0.2390; H 0.0279 0.9328 0.2575; H 0.3070 0.0610 0.2852; H 0.4821 0.1768 0.2665; H 0.1499 0.7378 0.6002; H 0.9987 0.5794 0.5973"}, "gas": {"Cu4(C3H5O2)4": {"search": "The learned potential OrbMol-v2 relaxed 32 shaken starts, with any groups turned, and no other isomer tried. DFT relaxed the shape that it has in the crystal's start, and the potential's lowest. The second ended lower, by 0.8 kJ/mol.", "ligand_atoms_at_bonding_distance": "Cu has 2 O (×4)", "dipole_D": 0.07, "structure_Å": "Cu 0.575 -1.630 -1.465; Cu -0.471 1.692 1.431; Cu -1.047 -0.629 0.343; Cu 1.168 0.702 -0.383; O -0.736 -1.164 -2.681; O -0.021 0.709 2.929; O 1.949 -2.289 -0.419; O -0.981 2.871 0.102; O -2.073 -0.160 -1.145; O -0.370 -1.308 1.946; O 2.369 -0.315 0.619; O 0.323 1.932 -1.502; C -1.759 -0.474 -2.342; C 0.022 -0.570 2.912; C 2.549 -1.569 0.448; C -0.562 2.764 -1.100; C -3.900 0.755 -3.023; C 0.557 -2.764 4.119; C 3.638 -3.752 1.229; C -2.303 4.555 -1.667; C -2.649 0.006 -3.467; C 0.595 -1.241 4.141; C 3.567 -2.235 1.350; C -1.141 3.692 -2.145; H -4.544 0.118 -2.400; H -4.480 1.083 -3.898; H -3.643 1.642 -2.426; H -0.475 -3.134 4.047; H 1.006 -3.170 5.037; H 1.109 -3.164 3.257; H 2.669 -4.215 1.463; H 3.910 -4.056 0.209; H 4.390 -4.155 1.923; H -2.671 5.188 -2.487; H -1.998 5.205 -0.836; H -3.137 3.933 -1.309; H -2.901 -0.876 -4.078; H -2.013 0.633 -4.117; H 0.055 -0.834 5.012; H 1.629 -0.864 4.243; H 3.333 -1.920 2.381; H 4.542 -1.770 1.122; H -0.306 4.315 -2.512; H -1.429 3.064 -3.005"}, "CuC3H5O2 (the monomer)": {"search": "The learned potential OrbMol-v2 relaxed 24 shaken starts, with its groups turned and its ligands swung about the metal. DFT relaxed the shape that it has in the crystal's start, and the potential's lowest. They ended within 0.3 kJ/mol.", "net_unpaired_electrons": 0, "ligand_atoms_at_bonding_distance": "Cu has 2 O", "dipole_D": 1.25, "structure_Å": "Cu 0.830 0.899 -0.905; O -0.705 0.570 0.451; O 0.659 -1.027 -0.304; C -0.329 -0.651 0.428; C -2.197 -1.156 2.103; C -1.040 -1.693 1.268; H -1.853 -0.383 2.804; H -2.967 -0.701 1.465; H -2.660 -1.968 2.682; H -0.271 -2.168 1.900; H -1.374 -2.483 0.575"}}}, "doubts": ["Some of these results are doubtful; see the notes after them."], "notes_on_the_results": {"doubts": ["In the relaxed crystal Cu–Cu is over 4% from the measured length, so the spin, the functional or the measured structure may be wrong."]}, "run_times": ["r²SCAN single point on a molecule, to choose its spin, in VASP, 3 runs (11 to 44 atoms): 42 to 77 s each on 16 vCPUs (AMD EPYC).", "rev-vdW-DF2 relaxation of a crystal and its cell in VASP (88 atoms): 1,963 s on 16 vCPUs (AMD EPYC).", "single points on a crystal, up to r²SCAN+rVV10, in VASP (88 atoms): 873 s on 16 vCPUs (AMD EPYC).", "single points on a crystal, up to PBE0, in VASP (88 atoms): 6,943 s on 32 vCPUs (AMD EPYC).", "rev-vdW-DF2 single point on a molecule in its crystal's shape, in VASP (44 atoms): 208 s on 16 vCPUs (AMD EPYC).", "a search of a molecule's shapes, with the learned potential OrbMol-v2, 2 runs (11 to 44 atoms): 19 to 133 s each on 8 vCPUs (AMD EPYC).", "rev-vdW-DF2 relaxation of a molecule in VASP, 4 runs (11 to 44 atoms): 336 to 3,450 s each on 16 vCPUs (AMD EPYC).", "single points on a molecule, up to r²SCAN+rVV10, in VASP, 2 runs (11 to 44 atoms): 183 to 899 s each on 16 vCPUs (AMD EPYC).", "single points on a molecule, up to PBE0, in VASP, 2 runs (11 to 44 atoms): 93 to 1,406 s each on 16 vCPUs (Intel Xeon)."]}